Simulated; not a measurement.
{"formula": "SmPd2Si", "space_group": "Pnma", "property": "electric field gradients and quadrupole couplings", "method": {"name": "r²SCAN", "program": "our DFT code", "known_error": "In our tests on 74 crystals, 83 quadrupole couplings of various elements lay typically 10% from the measured ones, and within 25% four times in five, though small ones can be far off."}, "notes": ["The gradients are for atoms at rest. Vzz is the tensor's principal value of largest size. A coupling is the size of eQVzz/h, for the isotope's tabulated quadrupole moment Q (Stone, IAEA, INDC(NDS)-0833, 2021).", "The gradient at Pd is what is left of large parts that cancel. In our repeats of gradients over 0.3 × 10²¹ V/m² that passed our other checks, our DFT code's and VASP's sizes differed by over a quarter at 3 of 36 sites of Pd and 12 of 55 of Pt.", "In our tests on five metals of lanthanides with 4f in the core, each relaxed in both codes, our DFT code's and VASP's gradients at atoms other than the lanthanide and Pt differed by up to a quarter, and small ones and their asymmetries by more.", "Any hyperfine field from the 4f moments of Sm is left out.", "The remaining notes are on the crystal's structure and ground state.", "Sm is calculated as trivalent, with its 4f electrons held in the core, so their moment and levels are left out. Its PAW file is pslibrary's, regenerated with an added f projector that was set by agreement with VASP."], "caution": "Some of these results are doubtful; see the notes after them.", "values": {"sites": {"Sm": {"Vzz_1e21_V_per_m2": null}, "Pd": {"Vzz_1e21_V_per_m2": -7.16, "asymmetry": 0.76, "Vzz_axis": "towards a neighbouring Si", "isotope": "105Pd", "quadrupole_coupling_size_MHz": 114, "highest_NQR_line_MHz": 31.4}, "Si": {"Vzz_1e21_V_per_m2": 1.89, "asymmetry": 0.9}}}, "structure": {"cell": {"a": 7.462, "b": 6.908, "c": 5.608}, "sites": [["Sm", "4c", 0.0305, 0.25, 0.1451], ["Pd", "8d", 0.175, 0.0521, 0.5931], ["Si", "4c", 0.3757, 0.25, 0.853]], "relaxed_in": "r²SCAN", "starting_structure": "a calculated one from the Materials Project"}, "ground_state": {"method": "r²SCAN", "program": "our DFT code", "energy_above_hull_meV_per_atom": 0, "magnetic_order_without_4f_moments": "none"}, "notes_on_the_results": {"notes": ["In 10²¹ V/m², Vzz comes out as +9.34 (asymmetry 0.46) at Sm. That isn't given as a value, since the 4f electrons are frozen as a round shell, which leaves out their own gradient.", "By Löwdin's projections, Pd's d orbitals hold 9.28 electrons, and dxy + dx²−y² − (dxz + dyz)/2 − dz² is +0.10, with z along the axis of Vzz. These counts move charge from anions to cations, so they compare only between sites with like neighbours, and to about 0.03 electron. A positive imbalance makes Vzz more positive, but uneven p orbitals, which aren't counted, often outweigh it.", "At Si, a coarser mesh of k-points may change the gradient by up to a quarter, or by 0.04 × 10²¹ V/m² where it is small.", "Where the asymmetry is near 1, Vzz's sign and axis say little."]}, "run_times": {"this_property": ["Our DFT code, r²SCAN single point with electric field gradients, 2 runs (16 atoms): 15 s (300 k-points) and 34 s (672 k-points) on 16 vCPUs (AMD EPYC).", "Our DFT code, r²SCAN single point (16 atoms, 300 k-points): 28 s on 16 vCPUs (AMD EPYC).", "Together these used 21 vCPU-minutes."]}}